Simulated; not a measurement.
{"title": "Diffusion of Zr through Ti₂AlC, by Al vacancies", "series": ["Guests in Ti₂AlC, on the Al site", "Zr in conducting carbides, on a metal's site"], "method": "Plane-wave PAW DFT in our DFT code, in a neutral periodic cell of the ideal crystal, of fixed size, at 0 K, with no zero-point energy or spin–orbit coupling. The learned potential PET-OMat-S 1.0 proposed starting structures, and gives none of the values. r²SCAN relaxed them with quicker settings: a 2×2×2 k-mesh, a smearing of 0.2 eV, coarser grids, larger cores for a host's late metals, and plane waves that fade out around 390 eV. r²SCAN's energies are single points at those structures, on a 6×6×5 mesh (interpolated from a coarser one) with that cutoff at 390 eV and a search for lower electronic and magnetic states, and are extrapolated from a smearing of 0.1 eV to none. PBEsol, RPBE and optB86b-vdW gave single points on the coarse mesh, with spin only where r²SCAN has moments and with those structures stretched to each one's own lattice, and take r²SCAN's correction for the mesh.", "search": "The potential found 10 forms and tried 37 paths between them. r²SCAN then made 6 relaxations, screened the saddles that could matter by single points, and made 5 climbing-image elastic bands, from bent starts. No saddle's vibrations were calculated. The search allows one vacancy, within 6.1 Å of the guest, and at most one host atom on a wrong site, so it leaves out clusters of vacancies. This is diffusion through the perfect lattice, while in a real film grain boundaries are often much faster.", "definitions": "The migration barrier is the highest saddle of the lowest path found on which the guest can travel without end, over the defect's lowest form. The pair has to travel as a whole, so the vacancy must also get round the guest, or leave it and come back. A binding energy is positive where the two attract. The activation energies are the highest saddle over the lone guest on its site, with and without the cost of making the vacancy, and hold at low temperature while few guests are paired. But where a vacancy costs less than the binding energy, most guests on these sites are paired in equilibrium, so the one with equilibrium vacancies counts from the pair, and equals the migration barrier. Clusters aren't allowed for. A guest that prefers another sort of site has to pay that difference too. A removed host atom joins its own pure element (hexagonal close-packed Ti; face-centred cubic Al; diamond), so energies for different sites aren't for one equilibrium. A relaxation volume is by how much the defect would swell the crystal at a fixed shape (which the bulk modulus also assumes), and directions are on the conventional cell's three axes.", "known_errors": "Against measurements, the main method's activation energies with equilibrium vacancies, taken at a pure element's chemical potential or midway between the two and not at these records' narrower limits, were 51% off on average (2.25 eV, and at worst 101% too high, for Mo in MoSi₂) for 10 cases in TiC, ZrC, NbC, NiAl, MoSi₂, TiSi₂, CoSi₂ and TiN, and 9 were too high. That misses our mark for the values. The other functionals erred alike. The cell's size and the search's limits explain a part. The rest, which wasn't tested, is probably that real samples are off stoichiometry, and diffuse by clusters of defects or along boundaries. So diffusion in a real film may be many decades faster. The barrier wasn't checked apart from the other terms. In tests, a final mesh 1.6 times as dense moved 9 barriers by 0.01 eV on average (0.4% of their size, and 0.03 eV at most), and 21 vacancies' formation energies by 0.03 eV on average (1.4% of their size, and 0.13 eV at most). Cells of twice the size moved 14 barriers by 0.09 eV on average (3.0% of their size, and 0.39 eV at most), and 12 vacancies' formation energies by 0.07 eV on average (2.3% of their size, and 0.29 eV at most). VASP in our DFT code's place moved 7 barriers by 0.01 eV on average (0.3% of their size, and 0.02 eV at most), and 4 vacancies' formation energies by 0.01 eV on average (0.3% of their size, and 0.02 eV at most). The search can miss a lower path or form. Of 53 routes that a test searched again, twice as hard and with other potentials, 4 ended with a saddle or a resting form over 0.1 eV lower, and 2 with one that much higher, by up to 23% of the barrier. Binding energies are less sure in proportion. The denser mesh moved 7 of them by 0.03 eV on average (9% of their size, and 0.06 eV at most), and the larger cells moved 10 by 0.04 eV (10%, and 0.14 eV at most).", "doubts": ["Some of these results are doubtful; see the notes after them."], "host": {"name": "Ti₂AlC", "structure": "layered MAX phase", "space_group": "P6_3/mmc (194)", "r²SCAN lattice constants, Å": [3.055, 3.055, 13.717], "r²SCAN bulk modulus, GPa": 147, "supercell": "128 sites, at least 12.22 Å from their images", "formation energy, eV per atom": {"r²SCAN": -0.83, "PBEsol": -0.77, "RPBE": -0.74, "optB86b-vdW": -0.77}, "r²SCAN mean Bader charges, e": {"Ti": 1.45, "Al": -0.82, "C": -2.07}}, "values": {"migration barrier, eV": {"r²SCAN": 0.88, "PBEsol": 0.89, "RPBE": 0.86, "optB86b-vdW": 0.85}, "vacancy's formation energy, eV": {"against pure Al": {"r²SCAN": 3.05, "PBEsol": 3.01, "RPBE": 2.76, "optB86b-vdW": 3.0}}, "activation energy with equilibrium vacancies, eV": {"against pure Al": {"r²SCAN": 3.92, "PBEsol": 3.88, "RPBE": 3.6, "optB86b-vdW": 3.82}}, "binding energy of the lowest pair, eV": {"r²SCAN": 0.01, "PBEsol": 0.02, "RPBE": 0.02, "optB86b-vdW": 0.03}, "activation energy at a fixed concentration of vacancies, eV": {"r²SCAN": 0.87, "PBEsol": 0.87, "RPBE": 0.84, "optB86b-vdW": 0.83}, "r²SCAN binding energy of a pair 5.29 Å apart, eV": 0.01, "the path's highest hop that moves the guest": {"in which": "the guest moves 3.04 Å", "its top over the lowest pair, eV": {"r²SCAN": 0.54, "PBEsol": 0.53, "RPBE": 0.54, "optB86b-vdW": 0.52}}, "directions": "That barrier is for travel within the (0 0 1) plane or any equivalent. No way in all three dimensions was established. A vacancy that goes further than 6.1 Å from the guest wasn't tried, and might open more directions at that barrier.", "agreement": "r²SCAN, PBEsol, RPBE and optB86b-vdW put the migration barrier from 0.85 to 0.89 eV, a spread of 5% of r²SCAN's value."}, "rates": {"about": "Each is log₁₀ of a rate in s⁻¹, as ν exp(−E/kT) with that functional's energy. ν is 3.8 THz, the frequency in a sine-shaped well of the limiting hop's r²SCAN height, length and mass. That leaves out the entropy and the number of equivalent hops, which can add two or more decades, and an error of 0.1 eV is 0.75 decades at 400 °C.", "one pair's passages over the highest saddle": {"100 °C": {"r²SCAN": 0.7, "PBEsol": 0.5, "RPBE": 1.0, "optB86b-vdW": 1.0}, "400 °C": {"r²SCAN": 6.0, "PBEsol": 5.9, "RPBE": 6.1, "optB86b-vdW": 6.2}, "800 °C": {"r²SCAN": 8.4, "PBEsol": 8.4, "RPBE": 8.5, "optB86b-vdW": 8.6}}}, "the lowest form, in r²SCAN": {"form": "The guest is on a site of Al, 0.05 Å from its centre. Empty site: Al (5.3 Å from the guest).", "guest's nearest atoms' distances, Å": {"Ti": [2.9, 2.9, 2.92, 2.92, 2.93, 2.93], "Al": [3.05, 3.07, 3.07, 3.1, 3.1, 3.12]}, "guest's Bader charge, e": 0.16, "guest's Bader volume, Å³": 21.4, "guest's moment, μB": 0.28, "relaxation volume, Å³": 4.3, "atoms around the guest (x y z from it, Å)": "Ti -0.02 1.74 2.32; Ti -0.02 1.74 -2.32; Ti 1.52 -0.93 2.32; Ti 1.52 -0.93 -2.32; Ti -1.55 -0.92 -2.30; Ti -1.55 -0.92 2.30; Al 1.49 2.66 0.00; Al -1.53 2.66 0.00; Al 3.07 -0.08 0.00; Al 1.55 -2.68 0.00; Al -3.10 -0.08 0.00; Al -1.59 -2.68 0.00"}, "the highest saddle, in r²SCAN": {"on a hop in which": "an atom of Al moves 3.22 Å", "that atom's nearest atoms' distances, Å": {"Al": [2.6, 2.96], "Ti": [2.68, 2.68, 3.02, 3.02, 3.11, 3.11]}, "guest's nearest atoms' distances, Å": {"Ti": [2.65, 2.65, 3.03, 3.03, 3.24, 3.24], "Al": [2.91, 3.02, 3.28, 3.41]}, "guest's Bader charge, e": 0.02, "guest's Bader volume, Å³": 23.8, "guest's moment, μB": 0.0, "relaxation volume, Å³": 4.9, "atoms around the guest (x y z from it, Å)": "Ti 1.13 -0.35 2.37; Ti 1.13 -0.35 -2.37; Al 2.86 0.51 0.00; Al -1.99 -2.27 0.00; Ti -1.92 -0.38 2.32; Ti -1.92 -0.38 -2.32; Ti -0.40 2.24 2.31; Ti -0.40 2.24 -2.31; Al 1.09 3.09 0.00; Al -3.37 0.48 0.00"}, "path": {"about": "Energies here are r²SCAN's with the quicker settings, over form A, which is the lowest with the final ones. These hops can be repeated without end, and each round advances the guest by 2.65 Å along [1 2 0] on average.", "forms": {"A": {"energy, eV": 0.0, "form": "The guest is on a site of Al, 0.05 Å from its centre. Empty site: Al (5.3 Å from the guest)."}, "B": {"energy, eV": 0.07, "form": "The guest is on a site of Al, 0.03 Å from its centre. Empty site: Al (3.0 Å from the guest)."}, "C": {"energy, eV": 0.03, "form": "The guest is on a site of Al, 0.02 Å from its centre. Empty site: Al (5.3 Å from the guest)."}}, "hops": [{"from": "A", "to": "B", "in which": "an atom of Al moves 3.08 Å", "top, eV": 0.82}, {"from": "B", "to": "C", "in which": "an atom of Al moves 3.22 Å", "top, eV": 0.88}, {"from": "C", "to": "B", "in which": "an atom of Al moves 3.22 Å", "top, eV": 0.88}, {"from": "B", "to": "B", "in which": "the guest moves 3.04 Å", "top, eV": 0.54}, {"from": "B", "to": "A", "in which": "an atom of Al moves 3.08 Å", "top, eV": 0.82}]}, "notes_on_the_results": {"doubts": ["A host atom's hop limits the path, and atoms can take wrong sites well under its top. Cycles with two host atoms on wrong sites weren't tried, so the barrier is an upper bound."]}, "run_times": ["r²SCAN relaxation of the perfect supercell, in our DFT code (128 atoms): 74 s on 16 vCPUs (AMD EPYC).", "r²SCAN single points at the full cutoff, on the fine mesh with a search for lower electronic states, and on the coarse mesh, in our DFT code, 2 runs (127 to 128 atoms): 352 to 357 s each on 32 vCPUs (AMD EPYC).", "single points in PBEsol, RPBE, optB86b-vdW, in our DFT code, 2 runs (127 to 128 atoms): 167 to 175 s each on 8 vCPUs (AMD EPYC).", "relaxations of a reference crystal or molecule in each functional, in our DFT code, 10 runs (1 to 8 atoms): 4 to 49 s each on 8 vCPUs (AMD EPYC, Intel Xeon).", "a search for forms and paths with the learned potential PET-OMat-S 1.0, which only proposes structures (127 atoms): 385 s on 8 vCPUs (AMD EPYC).", "a stretch of the search for the lowest path, which is many r²SCAN relaxations and elastic bands, in our DFT code (127 atoms): 108 s on one H100.", "r²SCAN single points at the full cutoff, on the fine mesh with a search for lower electronic states, and on the coarse mesh, in our DFT code, 7 runs (127 to 128 atoms): 37 to 74 s each on one H100.", "single points in PBEsol, RPBE, optB86b-vdW, in our DFT code, 2 runs (127 to 128 atoms): 26 to 117 s each on one H100.", "a search for single sites' forms with the learned potential PET-OMat-S 1.0, which only proposes structures, 2 runs (127 to 128 atoms): 70 to 171 s each on 4 vCPUs (AMD EPYC, Intel Xeon).", "r²SCAN relaxations of one site, in our DFT code, 2 runs (127 to 128 atoms): 96 to 98 s each on 8 vCPUs (AMD EPYC, AMD EPYC 9755)."]}